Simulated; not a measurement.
{"material": "amorphous Fe₇₂Co₁₅B₁₃", "nominal_atomic_percent": {"B": 13.0, "Co": 15.0, "Fe": 72.0}, "how_its_cells_were_made": "The learned potential PET-OMat-S 1.0 cooled 4 melts of about 100 atoms (starting temperature 2600 to 3000 K) at 72 to 83 K/ps, with its pressure corrected to DFT's, to 45% of their starting temperature, and then to 300 K in a few ps. VASP, in r²SCAN at one k-point, with collinear spin from a ferromagnetic start, then relaxed each glass's atoms and volume at 0 K. So fast a quench leaves more disorder than a real glass has, and the composition may really crystallise or unmix.", "cell": "Number 1 of 4. One cell's values scatter about the glass's.", "atoms_in_the_cell": {"B": 13, "Co": 15, "Fe": 72}, "structure": {"method": "A learned potential's quench, relaxed in r²SCAN by VASP.", "cubic_cell_side_angstrom": 10.326, "positions_angstrom": {"B": [[6.58, 8.24, 7.93], [9.33, 7.15, 7.36], [7.58, 9.41, 2.75], [1.33, 9.12, 2.53], [10.25, 4.21, 6.12], [3.0, 6.25, 8.01], [1.13, 8.67, 9.2], [6.39, 5.22, 7.08], [1.33, 7.05, 5.48], [8.6, 0.02, 8.13], [4.25, 10.01, 0.68], [7.15, 5.8, 1.91], [4.43, 8.07, 4.49]], "Co": [[8.22, 8.23, 4.19], [2.26, 8.22, 4.22], [2.05, 7.33, 1.99], [3.75, 0.9, 9.48], [1.81, 5.1, 6.55], [2.67, 5.21, 1.24], [9.42, 1.88, 1.0], [10.01, 8.94, 7.96], [9.93, 6.15, 5.59], [7.89, 9.91, 0.61], [8.06, 4.63, 5.9], [7.18, 3.19, 0.12], [8.05, 8.59, 9.15], [9.78, 2.4, 5.49], [7.74, 9.48, 6.49]], "Fe": [[4.06, 6.02, 9.73], [9.91, 4.38, 3.93], [1.82, 1.29, 6.1], [5.94, 0.89, 5.88], [0.89, 10.26, 4.28], [10.07, 0.08, 9.88], [7.92, 1.76, 6.84], [8.13, 5.93, 3.72], [0.16, 8.44, 0.88], [1.71, 5.58, 3.82], [8.27, 1.66, 9.27], [1.91, 9.18, 6.46], [5.99, 3.5, 5.92], [9.92, 1.98, 3.26], [8.1, 5.34, 0.12], [3.71, 10.16, 4.99], [9.53, 9.92, 2.46], [9.95, 3.86, 10.11], [5.21, 5.31, 1.34], [8.42, 3.89, 2.09], [5.96, 4.74, 9.21], [1.87, 6.9, 9.99], [1.12, 7.09, 7.6], [3.61, 1.52, 1.5], [7.68, 6.29, 8.32], [6.47, 7.11, 0.09], [3.35, 7.02, 6.07], [1.91, 4.63, 9.04], [3.52, 9.58, 2.68], [3.79, 4.6, 5.0], [0.02, 7.48, 3.36], [3.93, 2.33, 5.75], [9.91, 5.16, 7.92], [2.31, 9.5, 0.35], [9.81, 6.89, 9.56], [8.34, 0.37, 4.55], [10.0, 8.5, 5.64], [1.61, 3.39, 4.93], [8.36, 7.6, 1.63], [5.87, 1.14, 0.14], [4.21, 4.58, 7.45], [5.85, 9.54, 1.72], [5.19, 8.95, 9.48], [10.02, 0.44, 6.64], [7.64, 2.8, 4.22], [5.59, 6.22, 5.31], [3.98, 3.43, 10.19], [1.24, 0.75, 1.79], [1.55, 2.11, 10.12], [3.92, 6.4, 3.28], [0.21, 2.72, 7.82], [3.94, 0.35, 7.31], [2.81, 2.61, 7.95], [7.58, 7.15, 6.18], [5.79, 2.96, 1.85], [7.89, 3.82, 8.12], [6.47, 0.14, 8.27], [5.2, 1.59, 3.67], [6.05, 9.39, 4.23], [4.14, 7.74, 1.05], [3.18, 8.38, 8.45], [0.07, 5.76, 1.54], [1.17, 3.42, 2.01], [2.57, 1.65, 3.64], [3.65, 3.75, 2.78], [5.53, 2.4, 8.13], [1.66, 0.34, 8.4], [7.47, 1.26, 2.31], [5.22, 6.76, 7.84], [6.12, 7.36, 2.86], [5.18, 8.74, 6.47], [6.02, 4.64, 3.56]]}}, "density": {"method": "The volume that VASP's r²SCAN gave after the learned potential's quench.", "known_error": "Against 31 measured amorphous metals it was 3% high on average, and its root-mean-square error in a change was 9%.", "g_per_cm3": 7.61}}